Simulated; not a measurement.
{"series": "addition to dangling bonds, as the site changes (reaction: SiHCl(g) → SiHCl*; crystal: Si; face: (001)-2×1; cover of the other sites: none; site's atoms: Ge and Ge)", "what_changes": "the site", "about": "These values are gathered from the members' own records, and the series may have further members that aren't given here. A pair of members is compared in the methods that have both. The methods disagree on it if two put it in opposite orders, each by more than any stated margin, and it's otherwise too close to tell if one is within that margin. Signs are counted likewise. A percentage is null where the mean size is within the margin. Agreement between methods doesn't show that they're right.", "quantities": [{"quantity": "the largest rise on the whole way from the reactants to the products, any desorption included, in eV", "methods_and_checks": ["Plane-wave PAW DFT on slabs in the DFT code, with no zero-point terms. A learned potential proposed the structures, r²SCAN+rVV10 converged them, and any other method is a single point on those. This sort of step missed our check against measurements. Against the measured activation energy of acetylene's sticking on Si(001), with zero-point terms added and the lowest of our mechanisms, r²SCAN+rVV10 was 0.50 eV too low (311% of its size). On the same structures the error was 0.48 eV (302%) in HSE06-D3(BJ), 0.41 eV (255%) in rev-vdW-DF2, 0.01 eV (6%) in RPBE. An apparent activation energy of sticking is only a rough measure of the saddle's energy from the gas. RPBE has no dispersion term, so can put a state that dispersion binds, as it does a large adsorbed molecule, far too high. The methods' agreement is therefore also counted without it."], "members": [{"member": "at neighbouring atoms of two dimers in one row (bare Ge and bare Ge)", "note": "No saddle was found. Its own record lists a doubt.", "r²SCAN+rVV10": 0.0}, {"member": "at the two atoms of one dimer (bare Ge and bare Ge)", "note": "No saddle was found.", "r²SCAN+rVV10": 0.0}]}, {"quantity": "the reaction energy, in eV", "methods_and_checks": ["Plane-wave PAW DFT on slabs in the DFT code, with no zero-point terms. A learned potential proposed the structures, r²SCAN+rVV10 converged them, and any other method is a single point on those. This sort of step missed our check against measurements. Against the measured activation energy of acetylene's sticking on Si(001), with zero-point terms added and the lowest of our mechanisms, r²SCAN+rVV10 was 0.50 eV too low (311% of its size). On the same structures the error was 0.48 eV (302%) in HSE06-D3(BJ), 0.41 eV (255%) in rev-vdW-DF2, 0.01 eV (6%) in RPBE. An apparent activation energy of sticking is only a rough measure of the saddle's energy from the gas. RPBE has no dispersion term, so can put a state that dispersion binds, as it does a large adsorbed molecule, far too high. The methods' agreement is therefore also counted without it."], "members": [{"member": "at neighbouring atoms of two dimers in one row (bare Ge and bare Ge)", "note": "Its own record lists a doubt.", "r²SCAN+rVV10": -2.91, "HSE06-D3(BJ)": -2.87, "rev-vdW-DF2": -2.25, "RPBE": -1.82}, {"member": "at the two atoms of one dimer (bare Ge and bare Ge)", "r²SCAN+rVV10": -2.81, "HSE06-D3(BJ)": -2.76, "rev-vdW-DF2": -2.29, "RPBE": -1.84}], "agreement": {"margin": 0.03, "all methods but RPBE": {"on_each_member's_sign": {"agree": 2, "disagree": 0}, "on_each_pair's_order": {"agree": 0, "disagree": 1}}, "all methods": {"on_each_member's_sign": {"agree": 2, "disagree": 0}, "on_each_pair's_order": {"agree": 0, "disagree": 1}}, "HSE06-D3(BJ) against r²SCAN+rVV10": {"on_each_member's_sign": {"agree": 2, "disagree": 0}, "on_each_pair's_order": {"agree": 1, "disagree": 0}, "mean_difference": 0.045, "mean_absolute_difference_as_percent_of_the_mean_size": 1.6, "mean_absolute_difference_in_changes_between_members_as_percent_of_their_mean_size": 10.0}, "rev-vdW-DF2 against r²SCAN+rVV10": {"on_each_member's_sign": {"agree": 2, "disagree": 0}, "on_each_pair's_order": {"agree": 0, "disagree": 1}, "mean_difference": 0.59, "mean_absolute_difference_as_percent_of_the_mean_size": 20.6, "mean_absolute_difference_in_changes_between_members_as_percent_of_their_mean_size": 140.0}, "RPBE against r²SCAN+rVV10": {"on_each_member's_sign": {"agree": 2, "disagree": 0}, "on_each_pair's_order": {"agree": 0, "disagree": 0, "too_close_to_tell": 1}, "mean_difference": 1.03, "mean_absolute_difference_as_percent_of_the_mean_size": 36.0, "mean_absolute_difference_in_changes_between_members_as_percent_of_their_mean_size": 120.0}}}]}